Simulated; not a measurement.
{"formula": "Ni2FeAl", "space_group": "I4/mmm", "property": "optical response and colour of a metal", "method": {"name": "r²SCAN", "program": "dft", "known_error": "In our tests on 21 metals, its reflectance near 633 nm missed the measured one by 4 percentage points in the median, but by 19 to 28 in copper, TiN and AuAl₂, and in an earlier test by 38 in VN."}, "notes": ["The spectrum is that of independent particles, without local fields or spin–orbit coupling. The free electrons' damping isn't calculated, but taken as 0.1 eV. The transitions between bands are smeared by 0.1 eV, and their lifetimes, which would smooth peaks and dips, are left out.", "A reflectance is a flat surface's at normal incidence, and the colour is that of its mirror reflection in daylight. They and ε are means over polarisations. The film is free-standing and has that mean ε, and the sunlight is AM1.5G. The sphere is far smaller than the wavelength, and a value for a range is a mean over photon energy. The dip is the lowest clear local minimum from 390 to 750 nm, and its place is only rough.", "These are the figures of the magnetic order that is given, and can change much with that order. The plasma energy and colour can be far off if the moments are false.", "The lowest plasmon is taken as the first energy at which ε₁ rises through zero with an ε₂ under 2, or under 5 if that zero is sharp. The strongest peak of energy loss can lie far higher. Over 8 eV ε₁ often grazes zero, so the plasmon can be many eV wide, and another zero could have counted. Its energy hasn't been tested against measurement.", "The remaining notes are on the crystal's structure and ground state.", "r²SCAN puts the magnetic metals Cr, Fe and Co too low in energy beside many of their compounds, so one that has been made can seem unstable, most of all where that element is among its competing phases.", "r²SCAN can give a metal moments that are too large, or that the real one lacks, and can choose the wrong order."], "caution": "The crystal's structure or ground state is in some doubt; see the notes after the results.", "values": {"unscreened_plasma_energy_of_free_electrons_eV": 6.46, "least_unscreened_plasma_energy_over_polarisations_eV": 6.38, "polarisation_of_plasmon_and_onset": "none, as they are those of the mean ε", "lowest_plasmon_eV": 16.91, "interband_onset_eV": null, "reflectance_percent": {"450 nm": 59, "550 nm": 54, "633 nm": 46, "650 nm": 43}, "permittivity_at_633_nm": {"ε1": 7.8, "ε2": 16}, "dip_in_reflectance": {"wavelength_nm": 700, "reflectance_percent": 38}, "interband_ε2": {"0.5 eV": 25, "0.75 eV": 16, "1 eV": 10, "1.25 eV": 8.3, "1.5 eV": 8.8, "2 eV": 17, "3 eV": 12, "5 eV": 6.3}, "colour_CIELAB": {"L*": 78, "a*": -3, "b*": -6, "C*": 6}, "sunlight_absorbed_by_an_opaque_piece_percent": 38, "daylight_through_a_10_nm_film_percent": 21, "width_of_hyperbolic_range_eV": 0.0, "absorption_of_a_small_sphere_in_water_um2_per_um3": {"400 to 700 nm": 14, "700 to 1350 nm": 9.2}, "mean_interband_ε2_from_800_to_2500_nm": 12}, "structure": {"cell": {"a": 3.884, "c": 6.16}, "sites": [["Ni", "4d", 0, 0.5, 0.25], ["Fe", "2a", 0, 0, 0], ["Al", "2b", 0, 0, 0.5]], "relaxed_in": "r²SCAN", "starting_structure": "a calculated one from the Alexandria database"}, "ground_state": {"method": "r²SCAN", "program": "dft", "energy_above_hull_meV_per_atom": 48, "magnetic_order": "ferromagnetic"}, "notes_on_the_results": {"notes": ["The free electrons' plasma energy is 6.46 eV (6.4 across c and 6.6 along c). The mean ε₁ first rises through zero at 1.66 eV, but with an ε₂ of 9.9 that is too damped to count as a plasmon. The lowest zero that is sharp, or has little loss, is the plasmon at 16.91 eV.", "Up to 8 eV, the mean ε₂ of the transitions between bands has a local peak of 22 at 2.3 eV. It is already over 1 at 0.3 eV, the lowest energy that is looked at, so no onset is given. A clear window, in which it stays under 1 just above the plasmon, is looked for only where the plasmon lies under 5 eV.", "At 633 nm, depending on the polarisation, it reflects 48% across c and 42% along c, a contrast of 5 points by the unrounded values.", "Between 0.5 and 5 eV, a small sphere of it in water absorbs with its most prominent peak at 1.56 eV, where its cross-section for each volume is 19 μm² per μm³ and ε is −2.9 + 5.9i for the polarisation that absorbs most. By 5 eV that cross-section has risen further, to 63. The sphere's plasmon needs ε₁ near −3.5 and a small ε₂.", "From 5.46 eV to 5.60 eV, ε₁ is negative for one polarisation and positive for another, and that is the widest of several such stretches. But to count as hyperbolic it has to be larger in size than ε₂ in both, and no such range is 0.05 eV wide. Within that stretch it comes nearest at 5.52 eV, where ε is 0.21 + 6.3i across c and −0.08 + 6.1i along c.", "The remaining notes are on the crystal's structure and ground state.", "The crystal's relaxation moved far from the starting structure."]}, "run_times": {"this_property": ["r²SCAN single point with independent-particle optics (4 atoms, 17×17×17 k-mesh, 62 bands, k·p interpolation between the k-points, spin-polarised): 3.6 min on 4 vCPUs (Intel Xeon)."]}}